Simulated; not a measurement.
{"formula": "Ni3Pt2Cu2", "space_group": "C2/m", "property": "Bader charges", "method": {"name": "r²SCAN, with Bader's analysis of the density", "program": "our DFT code", "known_error": "In our tests on over 100 crystals, our DFT code's and VASP's mean charges of an element differed by 0.01 e in the median, and by about 0.3 e at most, in perchlorates, where our DFT code's match a calculation with all the electrons."}, "notes": ["Sites are numbered by element in the order of the structure's list, and are given only where an element's atoms differ by 0.05 e or more.", "A Bader charge is not an oxidation state: in a salt it's usually smaller, and in an alloy it also counts how the atoms share the space.", "Our own script averages the atoms' charges, and gives any maximum of the density on a bond between two like atoms of a non-metal or metalloid to those atoms.", "Electrons between the atoms, as in an electride, count as an atom's unless the density has a maximum there.", "The values leave out spin–orbit coupling.", "The remaining notes are on the crystal's structure and ground state.", "r²SCAN can give a metal moments that are too large, or that the real one lacks, and can choose the wrong order."], "structure": {"cell": {"a": 8.105, "b": 3.725, "c": 5.777, "beta": 98.55}, "sites": [["Ni", "2a", 0, 0, 0], ["Ni", "4i", 0.429, 0, 0.292], ["Pt", "4i", 0.2875, 0, 0.8496], ["Cu", "4i", 0.1369, 0, 0.4279]], "relaxed_in": "r²SCAN", "starting_structure": "a calculated one from the Alexandria database"}, "values": {"mean_charges_e": {"Ni": 0.25, "Pt": -0.55, "Cu": 0.18}, "charges_of_unlike_sites_e": {"Ni1": 0.3, "Ni2": 0.22}, "mean_basin_volumes_Å3": {"Ni": 10.5, "Pt": 16.7, "Cu": 10.7}}, "ground_state": {"method": "r²SCAN", "program": "our DFT code", "energy_above_hull_meV_per_atom": 68, "magnetic_order": "ferromagnetic"}, "run_times": {"this_property": ["Our DFT code, r²SCAN single point with Bader charges (7 atoms, 1,296 k-points, spin-polarised): 77 s on 16 vCPUs (AMD EPYC)."]}}